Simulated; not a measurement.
{"formula": "Ba2Au3AlSn4", "space_group": "P-4m2", "property": "Bader charges", "method": {"name": "r²SCAN, with Bader's analysis of the density", "program": "our DFT code", "known_error": "In our tests on over 100 crystals, our DFT code's and VASP's mean charges of an element differed by 0.01 e in the median, and by about 0.3 e at most, in perchlorates, where our DFT code's match a calculation with all the electrons."}, "notes": ["Sites are numbered by element in the order of the structure's list, and are given only where an element's atoms differ by 0.05 e or more.", "A Bader charge is not an oxidation state: in a salt it's usually smaller, and in an alloy it also counts how the atoms share the space.", "Our own script averages the atoms' charges, and gives any maximum of the density on a bond between two like atoms of a non-metal or metalloid to those atoms.", "Electrons between the atoms, as in an electride, count as an atom's unless the density has a maximum there.", "The values leave out spin–orbit coupling."], "structure": {"cell": {"a": 4.743, "c": 11.652}, "sites": [["Ba", "2g", 0, 0.5, 0.2474], ["Au", "1a", 0, 0, 0], ["Au", "2g", 0, 0.5, 0.6328], ["Al", "1b", 0.5, 0.5, 0], ["Sn", "1c", 0.5, 0.5, 0.5], ["Sn", "1d", 0, 0, 0.5], ["Sn", "2g", 0, 0.5, 0.8688]], "relaxed_in": "r²SCAN", "starting_structure": "a calculated one from the Alexandria database"}, "values": {"mean_charges_e": {"Ba": 1.3, "Au": -1.04, "Al": 0.84, "Sn": -0.08}, "charges_of_unlike_sites_e": {"Au1": -0.96, "Au2": -1.09, "Sn1": 0.27, "Sn2": 0.28, "Sn3": -0.43}, "mean_basin_volumes_Å3": {"Ba": 27.1, "Au": 28.3, "Al": 16.4, "Sn": 26.7}}, "ground_state": {"method": "r²SCAN", "program": "our DFT code", "energy_above_hull_meV_per_atom": 42, "magnetic_order": "none"}, "run_times": {"this_property": ["Our DFT code, r²SCAN single point with Bader charges (10 atoms, 384 k-points): 49 s on 4 vCPUs (AMD EPYC)."]}}